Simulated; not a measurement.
{"formula": "NaTlRuCl6", "space_group": "C2", "property": "electric field gradients and quadrupole couplings", "method": {"name": "r²SCAN+rVV10", "program": "dft", "known_error": "In our tests on 74 crystals, none a known magnet or with a U, 83 quadrupole couplings lay typically 10% from the measured ones, but small ones can be far off, and in four salts with nearly degenerate d orbitals Fe's Mössbauer splittings were mostly 1.6 to 3 times too large."}, "notes": ["The gradients are for atoms at rest. Vzz is the tensor's principal value of largest size. A coupling is the size of eQVzz/h, for the isotope's tabulated quadrupole moment Q (Stone, IAEA, INDC(NDS)-0833, 2021). A site's number counts its element's sites in the structure's order.", "Spin–orbit coupling is left out, which can move the gradients at and beside Tl. In our tests it moved some heavy elements' by next to nothing, and Bi's in Bi₂Se₃ by over half.", "We haven't compared a gradient at Tl1 and Tl2 with measurement, so the known error doesn't cover it.", "The gradients are those of the magnetic state, whose order, uneven filling of the orbitals or slight distortion can give a site a gradient or an asymmetry that the structure's symmetry forbids. Where it makes a site's atoms differ, the largest is given. An NQR line leaves out the hyperfine field of that order, which would split it.", "The remaining notes are on the crystal's structure and ground state.", "Without a U, the gap in r²SCAN+rVV10 of a compound with moments on an open d shell can be several times too narrow.", "The magnetic orders were compared without spin–orbit coupling, which is strong on Ru, and can change which is lowest.", "r²SCAN+rVV10 can choose the wrong magnetic order, or give one to a crystal that really has none."], "caution": "The crystal's structure or ground state is in some doubt; see the notes after the results.", "structure": {"cell": {"a": 14.111, "b": 10.64, "c": 7.061, "beta": 115.31}, "sites": [["Na", "4c", 0.2303, 0, 0.1631], ["Tl", "2a", 0, 0.356, 0], ["Tl", "2b", 0, 0.7334, 0.5], ["Ru", "4c", 0.2402, 0.6348, 0.2906], ["Cl", "4c", 0.1193, 0.5963, 0.938], ["Cl", "4c", 0.1376, 0.5106, 0.409], ["Cl", "4c", 0.1392, 0.8081, 0.2804], ["Cl", "4c", 0.1429, 0.1633, 0.3614], ["Cl", "4c", 0.1603, 0.2636, 0.8244], ["Cl", "4c", 0.1648, 0.9619, 0.7349]], "relaxed_in": "r²SCAN+rVV10", "starting_structure": "a calculated one from the Alexandria database"}, "values": {"sites": {"Na": {"Vzz_1e21_V_per_m2": -0.61, "asymmetry": 0.79, "isotope": "23Na", "quadrupole_coupling_size_MHz": 1.54, "highest_NQR_line_MHz": 0.848}, "Tl1": {"Vzz_1e21_V_per_m2": 3.63, "asymmetry": 0.19}, "Tl2": {"Vzz_1e21_V_per_m2": -8.82, "asymmetry": 0.07}, "Ru": {"Vzz_1e21_V_per_m2": 19.5, "asymmetry": 0.36, "isotope": "101Ru", "quadrupole_coupling_size_MHz": 217, "highest_NQR_line_MHz": 63.6}, "Cl1": {"Vzz_1e21_V_per_m2": 16.9, "asymmetry": 0.14, "Vzz_axis": "towards a neighbouring Ru", "isotope": "35Cl", "quadrupole_coupling_size_MHz": 33.3, "highest_NQR_line_MHz": 16.7}, "Cl2": {"Vzz_1e21_V_per_m2": 15.4, "asymmetry": 0.13, "Vzz_axis": "towards a neighbouring Ru", "isotope": "35Cl", "quadrupole_coupling_size_MHz": 30.5, "highest_NQR_line_MHz": 15.3}, "Cl3": {"Vzz_1e21_V_per_m2": 16.5, "asymmetry": 0.17, "Vzz_axis": "towards a neighbouring Ru", "isotope": "35Cl", "quadrupole_coupling_size_MHz": 32.5, "highest_NQR_line_MHz": 16.3}, "Cl4": {"Vzz_1e21_V_per_m2": 18.8, "asymmetry": 0.25, "Vzz_axis": "towards a neighbouring Ru", "isotope": "35Cl", "quadrupole_coupling_size_MHz": 37.1, "highest_NQR_line_MHz": 18.7}, "Cl5": {"Vzz_1e21_V_per_m2": 19.8, "asymmetry": 0.25, "Vzz_axis": "towards a neighbouring Ru", "isotope": "35Cl", "quadrupole_coupling_size_MHz": 39.1, "highest_NQR_line_MHz": 19.7}, "Cl6": {"Vzz_1e21_V_per_m2": 18.1, "asymmetry": 0.13, "Vzz_axis": "towards a neighbouring Ru", "isotope": "35Cl", "quadrupole_coupling_size_MHz": 35.7, "highest_NQR_line_MHz": 17.9}}}, "ground_state": {"method": "r²SCAN+rVV10", "program": "dft", "energy_above_hull_meV_per_atom": 60, "magnetic_order": "antiferromagnetic"}, "notes_on_the_results": {"notes": ["By Löwdin's projections, Cl4's p orbital along the axis of Vzz holds 1.59 electrons, and the two across it 1.91 each on average; Cl5's p orbital along the axis of Vzz holds 1.58 electrons, and the two across it 1.92 each on average; Cl6's p orbital along the axis of Vzz holds 1.60 electrons, and the two across it 1.90 each on average. These counts move charge from anions to cations, so they compare only between sites with like neighbours, and to about 0.03 electron. In our tests such counts followed large changes of a gradient, but not always those of about 10%.", "The remaining notes are on the crystal's structure and ground state.", "The crystal's relaxation began in space group P312 with 9 atoms in the primitive cell, and didn't keep that symmetry.", "The ground state's band edges weren't searched for again with spin–orbit coupling, so its gap with that may be too wide."]}, "run_times": {"this_property": ["r²SCAN+rVV10 single point with electric field gradients (36 atoms, 48 k-points, spin-polarised): 3.1 min on 16 vCPUs (Intel Xeon).", "r²SCAN+rVV10 single point (36 atoms, 48 k-points, spin-polarised): 3.7 min on 16 vCPUs (Intel Xeon).", "Together these used 1.8 vCPU-hours."]}}